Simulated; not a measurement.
{"formula": "LiUO3", "space_group": "R3c", "property": "electric field gradients and quadrupole couplings", "method": {"name": "r²SCAN+U (U = 1 eV on uranium)", "program": "dft", "known_error": "In our tests on 74 crystals, none a known magnet or with a U, 83 quadrupole couplings lay typically 10% from the measured ones, but small ones can be far off, and in four salts with nearly degenerate d orbitals Fe's Mössbauer splittings were mostly 1.6 to 3 times too large."}, "notes": ["The gradients are for atoms at rest. Vzz is the tensor's principal value of largest size. A coupling is the size of eQVzz/h, for the isotope's tabulated quadrupole moment Q (Stone, IAEA, INDC(NDS)-0833, 2021).", "Spin–orbit coupling is left out, which can move the gradients at and beside U. In our tests it moved some heavy elements' by next to nothing, and Bi's in Bi₂Se₃ by over half.", "The gradients are those of the magnetic state, whose order, uneven filling of the orbitals or slight distortion can give a site a gradient or an asymmetry that the structure's symmetry forbids. Where it makes a site's atoms differ, the largest is given. An NQR line leaves out the hyperfine field of that order, which would split it.", "The remaining notes are on the crystal's structure and ground state.", "The ground state's moments on uranium are the spins alone, without the orbital moments that spin–orbit coupling brings. The real moments on uranium, and their order, may be quite different, or they may vanish.", "In our tests on UO₂, CeO₂ and CeF₃, the gap in r²SCAN+U was about 1 to 3 eV too narrow (against the measured gaps in Chen and Kaltsoyannis, J. Phys. Chem. C 126, 11426, 2022; Lukens et al., Chemical Science, 2023; and Itoh et al., Journal of Luminescence, 2009).", "With spin–orbit coupling a gap in r²SCAN+U is usually too narrow, so it needn't be nearer the real one than the gap without.", "r²SCAN+U can choose the wrong magnetic order, or give one to a crystal that really has none."], "caution": "The crystal's structure or ground state is in some doubt; see the notes after the results.", "structure": {"cell": {"a": 5.431, "c": 15.048}, "sites": [["Li", "6a", 0, 0, 0], ["U", "6a", 0, 0, 0.2333], ["O", "18b", 0.0241, 0.3414, 0.3136]], "relaxed_in": "r²SCAN+U (U = 1 eV on uranium)", "starting_structure": "a calculated one from the Materials Project"}, "values": {"sites": {"Li": {"Vzz_1e21_V_per_m2": 0.26, "asymmetry": 0.0, "Vzz_axis": "along c", "isotope": "7Li", "quadrupole_coupling_size_MHz": 0.252, "highest_NQR_line_MHz": 0.126}, "U": {"Vzz_1e21_V_per_m2": null}, "O": {"Vzz_1e21_V_per_m2": 1.51, "asymmetry": 0.47, "isotope": "17O", "quadrupole_coupling_size_MHz": 0.932, "highest_NQR_line_MHz": 0.269}}}, "ground_state": {"method": "r²SCAN+U", "program": "dft", "energy_above_hull_meV_per_atom": 0, "magnetic_order": "antiferromagnetic"}, "notes_on_the_results": {"notes": ["In 10²¹ V/m², Vzz comes out as −5.96 (asymmetry 0.00) at U. That isn't given as a value, since the f shell may be partly filled, and this calculation can't be relied on for which of its orbitals are filled.", "The remaining notes are on the crystal's structure and ground state.", "The electrons with a U may settle in several states, and this is the lowest that a search found in this cell."]}, "run_times": {"this_property": ["r²SCAN+U single point with electric field gradients (10 atoms, 7×7×7 k-mesh, spin-polarised): 42 s on 16 vCPUs (Intel Xeon)."]}}